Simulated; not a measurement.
{"formula": "In2TiO5", "space_group": "Cmcm", "property": "dielectric response", "method": {"name": "r²SCAN perturbation theory, at 0 K", "program": "dft", "known_error": "In our tests against measurements, in r²SCAN, electronic permittivities under 5, in transition metals' compounds, were typically 10% off (4 crystals), and static ones from 20 to 40 were 16% off (20, mostly measured at room temperature)."}, "notes": ["The indices and the reflectance, at normal incidence, hold well below the gap and above the vibrations, and the polarisability is by Clausius and Mossotti's relation. A single permittivity is a mean over directions, and the single index and the reflectance follow from the mean electronic permittivity. The principal indices are listed lowest first, and the birefringence is their spread.", "Tensors have x along a and y in the plane of a and b, and a Born tensor is that of the atom at its site's listed position, with a row for each direction of the field. An element's sites are numbered in the structure's order.", "The listed frequencies are harmonic, at Γ and transverse, with each degenerate set given once. Stability away from Γ wasn't calculated.", "The remaining notes are on the crystal's structure and ground state.", "In a wide-gap oxide of Ti, V, Nb, Ta, Mo or W, the gap in r²SCAN is typically 0 to 15% below the measured edge of absorption, by our tests."], "caution": "Some of these results are doubtful; see the notes after them.", "structure": {"cell": {"a": 3.903, "b": 10.607, "c": 10.314}, "sites": [["In", "8f", 0, 0.1411, 0.0684], ["Ti", "4c", 0, 0.829, 0.25], ["O", "4c", 0, 0.2719, 0.25], ["O", "8f", 0, 0.05, 0.6221], ["O", "8f", 0, 0.2974, 0.5892]], "relaxed_in": "r²SCAN", "starting_structure": "a calculated one from the Open Quantum Materials Database"}, "values": {"static_permittivity": 20.8, "electronic_permittivity": 4.44, "ionic_permittivity": 16.4, "refractive_index": 2.11, "principal_refractive_indices": [2.09, 2.094, 2.139], "birefringence": 0.05, "reflectance_below_the_gap": 0.127, "electronic_polarisability_Å3_per_formula_unit": 13.6, "static_permittivity_tensor": [[23.2, 0, 0], [0, 11.4, 0], [0, 0, 28.0]], "electronic_permittivity_tensor": [[4.37, 0, 0], [0, 4.38, 0], [0, 0, 4.58]], "born_charges_e": [{"site": "In", "mean": 3.43, "tensor": [[3.18, 0, 0], [0, 3.52, 0.07], [0, -0.03, 3.6]]}, {"site": "Ti", "mean": 5.26, "tensor": [[5.09, 0, 0], [0, 4.79, 0], [0, 0, 5.9]]}, {"site": "O1", "mean": -2.52, "tensor": [[-4.27, 0, 0], [0, -1.49, 0], [0, 0, -1.82]]}, {"site": "O2", "mean": -2.48, "tensor": [[-1.07, 0, 0], [0, -3.12, -1.06], [0, -1.31, -3.25]]}, {"site": "O3", "mean": -2.32, "tensor": [[-2.52, 0, 0], [0, -2.05, 0.56], [0, 0.31, -2.39]]}], "infrared_active_frequencies_cm-1": [90, 126, 151, 177, 236, 243, 267, 277, 336, 387, 389, 399, 410, 470, 535, 619, 656, 733], "permittivity_that_each_adds": [0.04, 2.83, 0.07, 5.26, 1.8, 0.02, 0.73, 0.41, 1.27, 0.01, 1.51, 0.57, 1.03, 0.12, 0.0, 0.35, 0.13, 0.23], "other_optical_frequencies_cm-1": [93, 100, 115, 123, 133, 139, 151, 166, 201, 205, 210, 255, 277, 300, 313, 378, 383, 394, 413, 414, 487, 501, 639, 679, 691, 780, 790], "highest_polar_longitudinal_frequency_cm-1": 822}, "ground_state": {"method": "r²SCAN", "program": "dft", "energy_above_hull_meV_per_atom": 66, "magnetic_order": "none"}, "notes_on_the_results": {"notes": ["The k-mesh may be coarse for the vibrations. It wasn't refined further, since a small error in their forces would change the static permittivity by under 4%.", "Of the 16.4 that the ions add to the mean permittivity, 5.26 comes from the vibration at 177 cm⁻¹ (kinetic energy 77% O and 22% In), 2.83 from that at 126 cm⁻¹ (76% Ti and 18% In) and 1.80 from that at 236 cm⁻¹ (84% O and 11% Ti). The polar vibrations' mean frequency, weighted by what each adds and taken over inverse squares, is 195 cm⁻¹.", "The lowest optical vibration's kinetic energy is 74% In and 26% O, and the highest one's 81% O and 19% Ti.", "The structure's symmetry forbids piezoelectricity.", "The remaining notes are on the crystal's structure and ground state.", "Another structure of this formula, one from the Materials Project in space group Pnma, lies 65 meV per atom below the crystal."]}, "run_times": {"this_property": ["r²SCAN DFPT Γ-point phonons, permittivity and Born charges with their ground state (16 atoms, 48 k-points, further k-points of its own for the field's response): 31 s on 16 vCPUs (AMD EPYC)."]}}